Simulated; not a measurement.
{"formula": "Y2Cu2Zn", "space_group": "Immm", "property": "plasma frequency and Fermi velocity", "method": {"name": "r²SCAN", "program": "The DFT code and BoltzTraP2 26.3.1", "known_error": "In our tests on 28 metals, its plasma frequencies missed the measured ones by 13% in the median and were mostly too high, most of all in the magnets Fe and FeSn, at 1.7 and 2.6 times the measured."}, "notes": ["BoltzTraP2 interpolated the bands from 887 irreducible k-points. The sums over the Fermi surface are at 300 K, without spin–orbit coupling. The plasma frequency is Drude's, unscreened. All electrons are taken to have one mean free path λ, which isn't calculated. Correlations that make electrons heavier are left out.", "These are the figures of the magnetic order that is given, and can change much with that order."], "caution": "The crystal's structure or ground state is in some doubt; see the notes after the results.", "structure": {"cell": {"a": 4.229, "b": 5.519, "c": 8.373}, "sites": [["Y", "4i", 0, 0, 0.2964], ["Cu", "4g", 0, 0.2719, 0], ["Zn", "2b", 0, 0.5, 0.5]], "relaxed_in": "r²SCAN", "starting_structure": "a calculated one from the Alexandria database"}, "values": {"plasma_frequency_eV": 4.04, "rms_fermi_velocity_1e5_m_per_s": 4.41, "resistivity_times_mean_free_path_1e-16_ohm_m2": 14.6, "lowest_plasma_frequency_eV": 3.42, "highest_plasma_frequency_eV": 4.46, "resistivity_times_mean_free_path_along_best_axis_1e-16_ohm_m2": 12.0, "resistivity_times_mean_free_path_along_worst_axis_1e-16_ohm_m2": 20.3, "spin_polarisation_of_current_percent": 5}, "ground_state": {"method": "r²SCAN", "program": "dft", "energy_above_hull_meV_per_atom": 23, "magnetic_order": "ferromagnetic", "kind_of_order_is_decided_in_this_method": false}, "notes_on_the_results": {"notes": ["The plasma frequency is 4.46 eV along a, 4.17 along b and 3.42 along c, with a root mean square of 4.04.", "The resistivity times λ is 12.0 × 10⁻¹⁶ Ω m² along a, 13.7 along b and 20.3 along c, with a harmonic mean of 14.6.", "The mean plasma frequency is 2.93 eV for the majority spin and 2.79 eV for the minority spin, which add in squares. In these sums the two spins have 0.40 and 0.23 states per eV and atom, with root-mean-square velocities of 4.01 and 5.02 × 10⁵ m/s. With one relaxation time, the current's spin polarisation is 5%, in favour of the majority spin.", "The remaining notes are on the crystal's structure and ground state.", "Learned potentials relaxed some other structures of this formula and put them higher, and DFT didn't calculate them, so one may still be lower.", "The magnetic order is undecided, since the lowest states are too close to rank with confidence. DFT often gives a metal weak moments that the real one lacks, so this one's may not be real."]}, "run_times": {"this_property": ["r²SCAN single point with band energies, 5 runs (5 atoms, 864 k-points, spin-polarised): from 15 s (bands at 320 k-points) to 22 s (bands at 331 k-points) on 16 vCPUs (AMD EPYC), summing to 91 s.", "BoltzTraP2, band interpolation and Boltzmann transport, 3 runs (5 atoms): from 10 s (9 bands, 132 irreducible k-points) to 16 s (10 bands, 887 irreducible k-points) on 4 vCPUs (AMD EPYC), summing to 39 s.", "Together these used 27 vCPU-minutes."]}}